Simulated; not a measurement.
{"formula": "VAgAu4", "space_group": "Pmmm", "property": "orbital make-up of the electronic states", "method": {"name": "r²SCAN, with Löwdin's projections of the states", "program": "our DFT code", "known_error": "In our tests on 61 crystals, our DFT code and VASP agreed within 0.05 eV on a centre and 1 point on a share nine times in ten, but another choice of orbitals often changes a share by 10 to 60% of itself, and typically moves a centre by 0.1 eV, or by 0.3 for an early metal's d and 0.7 for a metal's p."}, "notes": ["Our DFT code projects the states on free atoms' orbitals, made orthogonal by Löwdin's method, and our own script averages over energy, so counts and shares are approximate.", "A shell's centre is the mean energy of the middle 80% of its filled states, over all its element's atoms, and its marks are the means around their 10% and 90% points. Its count includes its share of the bonds, so a formally empty shell has one too.", "Energies are from the Fermi level, and states are counted down to −12 eV, or −17 for V 3d. A shell may have gaps between its marks, so its centre is a mean and needn't be a level. Weight in a distant band can pull a mark far out, and the centre too.", "Densities of states are of both spins, and are converged to about 5%, except beside narrow peaks and in dips. Those at the Fermi level are averaged over about 0.1 eV, so beside a steep edge they take in its tail.", "The rest of the states lies in shells that aren't named, such as most elements' outer s, or in no orbital, as between the atoms. Most metals' empty p shells aren't projected on, so their neighbours' counts and shares take in part of that weight.", "These states are calculated without spin–orbit coupling, which would split Au 5d.", "The remaining notes are on the crystal's structure and ground state.", "r²SCAN can give a metal moments that are too large, or that the real one lacks, and can choose the wrong order."], "values": {"filled_shells": {"V 3d": {"electrons_per_atom": 3.8, "centre_eV": -1.55, "lower_mark_eV": -5.2, "upper_mark_eV": -0.3}, "Ag 4d": {"electrons_per_atom": 9.9, "centre_eV": -4.56, "lower_mark_eV": -6.3, "upper_mark_eV": -2.9}, "Au 5d": {"electrons_per_atom": 9.7, "centre_eV": -4.6, "lower_mark_eV": -6.4, "upper_mark_eV": -2.7}}, "states_at_the_fermi_level_per_eV_per_atom": 0.44, "mean_states_per_eV_per_atom_in_ranges_from_the_fermi_level": {"−1.5 to 0 eV": 0.53, "−0.3 to 0 eV": 0.4, "0 to 0.3 eV": 0.42, "0 to 1.5 eV": 0.45}, "shares_at_the_fermi_level_percent": {"V 3d": 47, "Au 5d": 14, "Ag 4d": 2, "the rest": 37}, "states_at_the_fermi_level_per_eV_per_atom_of_its_element": {"V 3d": 1.27, "Ag 4d": 0.057, "Au 5d": 0.091}}, "structure": {"cell": {"a": 3.06, "b": 3.779, "c": 8.878}, "sites": [["V", "1a", 0, 0, 0], ["Ag", "1h", 0.5, 0.5, 0.5], ["Au", "2q", 0, 0, 0.3299], ["Au", "2t", 0.5, 0.5, 0.1581]], "relaxed_in": "r²SCAN", "starting_structure": "a calculated one from the Alexandria database"}, "ground_state": {"method": "r²SCAN", "program": "our DFT code", "energy_above_hull_meV_per_atom": 30, "magnetic_order": "antiferromagnetic"}, "notes_on_the_results": {"notes": ["Within 1.5 eV of the Fermi level the density of states, per eV and atom and averaged over about 0.1 eV, is highest (0.74) at −1.05 eV. It stays above half of that from −1.38 to −0.33 eV. Within 1.5 eV of the Fermi level it is lowest (0.33) at the lower end of that range."]}, "run_times": {"this_property": ["Our DFT code, r²SCAN single point with density of states (12 atoms, 256 k-points, 1,568-point k-mesh for the density of states, spin-polarised): 53 s on 16 vCPUs (AMD EPYC)."]}}